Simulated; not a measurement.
{"formula": "EuAl3(BO3)4", "space_group": "C2", "property": "effective masses", "method": {"name": "r²SCAN without spin–orbit coupling or phonons, as the bare bands' conductivity masses, averaged over each edge's carriers at 300 K", "program": "The DFT code and BoltzTraP2 26.3.1", "known_error": "We have no test on magnets or on bands as narrow as its electrons' and holes', whose masses depend strongly on the functional, and whose real carriers often hop as small polarons."}, "notes": ["A carrier's mass is the harmonic mean over directions.", "The distance to the next band is the least at one k-point, among the states within 0.1 eV of the edge.", "A density-of-states mass is that of one band with both spins which would hold as many carriers.", "Spin–orbit coupling on its heavy atoms can change the masses markedly.", "The moments are held in their order, which a real crystal may have lost at 300 K. Another order, even of nearly the same energy, can halve or double a heavy mass.", "Values are capped at 50 mₑ. A heavier mass is only rough, and the interpolation's noise can make it far too light.", "Coordinates of k are in the reciprocal axes of the conventional cell.", "The remaining notes are on the crystal's structure and ground state.", "r²SCAN puts Eu's filled 4f levels too high, which narrows the gap of a compound of divalent Eu or closes it, and its volume can be 5% too small. It also binds trivalent Eu too weakly, by about 0.6 eV for each Eu atom beyond its usual error, in our test against measurement.", "Beside the open 4f shell of trivalent Ce, Eu or Yb, the gap in r²SCAN usually opens at the 4f levels, and was 4 to 8 times too narrow in our tests on five oxides.", "r²SCAN can choose the wrong magnetic order, or give one to a crystal that really has none."], "caution": "Some of these results are doubtful; see the notes after them.", "values": {"electron_mass_mₑ": 30, "electron_masses_by_direction_mₑ": {"along a": 16, "along b": 37, "normal to the ab plane": "over 50"}, "electron_density_of_states_mass_mₑ": 14, "effective_density_of_conduction_states_at_300_K_per_cm3": 1.3e+21, "conduction_bottom_at": "near k = (0.4, 0, −0.24)", "distance_to_the_next_conduction_band_of_its_spin_eV": "over 5", "distance_to_the_conduction_bottom_of_the_other_spin_eV": 3.9, "hole_mass_mₑ": 7.1, "hole_masses_by_direction_mₑ": {"along b": 5.1, "at 24° from c": 6.3, "at 24° from the normal to the bc plane": 15}, "hole_density_of_states_mass_mₑ": 3.6, "effective_density_of_valence_states_at_300_K_per_cm3": 1.7e+20, "valence_top_at": "zone-boundary point k = (0, 1, 0)", "distance_to_the_next_valence_band_of_its_spin_eV": 0.22, "distance_to_the_valence_top_of_the_other_spin_eV": 0.12}, "structure": {"cell": {"a": 7.308, "b": 9.226, "c": 5.925, "beta": 114.28}, "sites": [["Eu", "2a", 0, 0, 0], ["Al", "2a", 0, 0.5759, 0], ["Al", "4c", 0.2191, 0.2378, 0.5493], ["B", "2b", 0, 0.519, 0.5], ["B", "2b", 0, 0.9587, 0.5], ["B", "4c", 0.2175, 0.2945, 0.0569], ["O", "2b", 0, 0.1084, 0.5], ["O", "2b", 0, 0.3689, 0.5], ["O", "4c", 0.074, 0.5931, 0.3518], ["O", "4c", 0.1031, 0.8898, 0.3863], ["O", "4c", 0.1703, 0.2135, 0.2174], ["O", "4c", 0.1985, 0.442, 0.0362], ["O", "4c", 0.2, 0.728, 0.0897]], "relaxed_in": "r²SCAN", "starting_structure": "a calculated one from the Materials Project"}, "ground_state": {"method": "r²SCAN", "program": "dft", "energy_above_hull_meV_per_atom": 0, "magnetic_order": "ferromagnetic", "kind_of_order_is_decided_in_this_method": false}, "notes_on_the_results": {"notes": ["Electrons, whose edge lies at a point near k = (0.4, 0, −0.24): 16.2 mₑ along a, 36.8 along b and 79 normal to the ab plane, with a harmonic mean of 29.6. Their density-of-states mass, that of one band with both spins which would hold as many carriers as all their valleys do, is 13.6 mₑ. At the edge's own wavevector, the next band of its spin lies 5.77 eV higher. Among the states within 0.1 eV of the edge, that vertical distance falls to about 5.49 eV. The other spin's edge lies about 3.90 eV higher.", "The gap of these bands, 0.38 eV, is well under HSE06's, 2.93, so their edges may be other states than the real ones, or have other shapes.", "The remaining notes are on the crystal's structure and ground state.", "The crystal's relaxation began in space group R32 with 20 atoms in the primitive cell, and didn't keep that symmetry.", "Its Eu has a moment of about 6 μB, which marks it as trivalent, or nearly so. The real trivalent ion has no moment in its ground state, since its orbital moment, which is left out here, cancels its spin. r²SCAN also puts its one empty majority-spin 4f level at or just above the Fermi level, which closes any real gap or makes it far too narrow.", "The magnetic order is undecided, since the lowest states are too close to rank with confidence."]}, "run_times": {"this_property": ["r²SCAN single point with band energies, 5 runs (20 atoms, 245 k-points, spin-polarised): from 22 s (bands at 1 k-point) to 60 s (bands at 320 k-points) on 16 vCPUs (AMD EPYC), summing to 3.5 min.", "BoltzTraP2, band interpolation and Boltzmann transport (20 atoms, 8 bands, 303 irreducible k-points): 7 s on 4 vCPUs (Intel Xeon).", "Together these used 56 vCPU-minutes."]}}